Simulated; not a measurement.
{"formula": "Sr2RhRuO6", "space_group": "R-3", "property": "effective masses", "method": {"name": "r²SCAN without spin–orbit coupling or phonons, as the bare bands' conductivity masses, averaged over each edge's carriers at 300 K", "program": "The DFT code and BoltzTraP2 26.3.1", "known_error": "We have no test on magnets, whose masses depend strongly on the functional."}, "notes": ["A carrier's mass is the harmonic mean over directions.", "The distance to the next band is the least at one k-point, among the states within 0.1 eV of the edge.", "A density-of-states mass is that of one band with both spins which would hold as many carriers.", "The moments are held in their order, which a real crystal may have lost at 300 K. Another order, even of nearly the same energy, can halve or double a heavy mass.", "Coordinates of k are in the reciprocal axes of the conventional cell.", "The remaining notes are on the crystal's structure and ground state.", "r²SCAN can choose the wrong magnetic order, or give one to a crystal that really has none."], "caution": "Some of these results are doubtful; see the notes after them.", "structure": {"cell": {"a": 5.618, "c": 13.327}, "sites": [["Sr", "6c", 0, 0, 0.2494], ["Rh", "3a", 0, 0, 0], ["Ru", "3b", 0, 0, 0.5], ["O", "18f", 0.0074, 0.4427, 0.2492]], "relaxed_in": "r²SCAN", "starting_structure": "a calculated one from the Alexandria database"}, "values": {"electron_mass_mₑ": 0.39, "electron_masses_by_direction_mₑ": {"in the ab plane": 0.38, "along c": 0.42}, "electron_density_of_states_mass_mₑ": 0.94, "effective_density_of_conduction_states_at_300_K_per_cm3": 2.3e+19, "conduction_bottom_at": "near k = (0.02, 0.23, 0.47)", "distance_to_the_next_conduction_band_of_its_spin_eV": 0.25, "distance_to_the_conduction_bottom_of_the_other_spin_eV": 0.46, "hole_mass_mₑ": 2.0, "hole_masses_by_direction_mₑ": {"in the ab plane": 1.9, "along c": 2.1}, "hole_density_of_states_mass_mₑ": 1.4, "effective_density_of_valence_states_at_300_K_per_cm3": 4e+19, "valence_top_at": "Γ", "distance_to_the_next_valence_band_of_its_spin_eV": 0.19, "distance_to_the_valence_top_of_the_other_spin_eV": 0.09}, "ground_state": {"method": "r²SCAN", "program": "dft", "energy_above_hull_meV_per_atom": 0, "magnetic_order": "ferromagnetic"}, "notes_on_the_results": {"notes": ["HSE06 puts the valence top near k = (0.2, 0.28, 1.25), so the holes' masses may differ from these.", "The gap of these bands, 0.17 eV, is well under HSE06's, 1.33, but HSE06 can overstate the gaps of such compounds, so either may be the nearer.", "The real crystal may be a metal, without these band edges.", "The remaining notes are on the crystal's structure and ground state.", "Without a U, the gap in r²SCAN of a compound with moments on an open d shell can be several times too narrow.", "The ground state leaves out spin–orbit coupling, which is strong on Ru, and can change or remove the moments, and with them the order and any gap."]}, "run_times": {"this_property": ["r²SCAN single point with band energies, 6 runs (10 atoms, 8×8×8 k-mesh, spin-polarised): from 9 s (bands at 1 k-point) to 23 s (bands at 320 k-points) on 16 vCPUs (AMD EPYC), summing to 1.7 min.", "BoltzTraP2, band interpolation and Boltzmann transport (10 atoms, 8 bands, 577 irreducible k-points): 9 s on 4 vCPUs (Intel Xeon).", "Together these used 27 vCPU-minutes."]}}